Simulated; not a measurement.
{"formula": "Li2YReN4", "space_group": "C2", "property": "orbital make-up of the electronic states", "method": {"name": "r²SCAN, with Löwdin's projections of the states", "program": "our DFT code", "known_error": "In our tests on 61 crystals, our DFT code and VASP agreed within 0.05 eV on a centre and 1 point on a share nine times in ten, but another choice of orbitals often changes a share by 10 to 60% of itself, and typically moves a centre by 0.1 eV, or by 0.3 for an early metal's d and 0.7 for a metal's p."}, "notes": ["Our DFT code projects the states on free atoms' orbitals, made orthogonal by Löwdin's method, and our own script averages over energy, so counts and shares are approximate.", "A shell's centre is the mean energy of the middle 80% of its filled states, over all its element's atoms, and its marks are the means around their 10% and 90% points. Its count includes its share of the bonds, so a formally empty shell has one too.", "What a shell has below the lowest energy that is counted, as in the 2s bands of N, O and F, is left out, so its count can be short.", "Energies are from the valence-band top, and states are counted down to −12 eV. A shell may have gaps between its marks, so its centre is a mean and needn't be a level. Weight in a distant band can pull a mark far out, and the centre too.", "The shares of the highest filled and the lowest empty state are means over any states that are degenerate with them. Those within 0.3 eV can differ, since a flatter band nearby can outweigh that state.", "The rest of the states lies in shells that aren't named, such as most elements' outer s, or in no orbital, as between the atoms. Most metals' empty p shells aren't projected on, so their neighbours' counts and shares take in part of that weight.", "The d shell of Y is wide enough to take in part of the neighbours' states, so its weight in the filled states can be too high.", "These states are calculated without spin–orbit coupling, which would split Re 5d.", "The remaining notes are on the crystal's structure and ground state.", "The gap in r²SCAN is typically 20 to 30% too narrow, by our tests."], "values": {"filled_shells": {"Y 4d": {"electrons_per_atom": 1.4, "centre_eV": -2.36, "lower_mark_eV": -4.3, "upper_mark_eV": -0.7}, "Re 5d": {"electrons_per_atom": 4.2, "centre_eV": -4.14, "lower_mark_eV": -4.6, "upper_mark_eV": -3.5}, "N 2p": {"electrons_per_atom": 4.2, "centre_eV": -2.14, "lower_mark_eV": -4.3, "upper_mark_eV": -0.4}}, "shares_within_0.3_eV_of_the_valence_band_top_percent": {"N 2p": 94, "Y 4d": 2, "Re 5d": 1, "the rest": 3}, "shares_within_0.3_eV_of_the_conduction_band_bottom_percent": {"Re 5d": 35, "Y 4d": 26, "N 2p": 24, "the rest": 15}, "shares_of_the_highest_filled_state_percent": {"N 2p": 97, "the rest": 2}, "shares_of_the_lowest_empty_state_percent": {"Re 5d": 38, "Y 4d": 23, "N 2p": 22, "the rest": 17}}, "structure": {"cell": {"a": 10.975, "b": 6.926, "c": 7.801, "beta": 130.34}, "sites": [["Li", "4c", 0.0555, 0, 0.3168], ["Li", "4c", 0.2482, 0.759, 0.8201], ["Y", "4c", 0.0501, 0.5025, 0.3131], ["Re", "4c", 0.2429, 0.25, 0.8318], ["N", "4c", 0.0828, 0.2274, 0.8384], ["N", "4c", 0.0831, 0.7705, 0.875], ["N", "4c", 0.1991, 0.4798, 0.6871], ["N", "4c", 0.2466, 0.0384, 0.6937]], "relaxed_in": "r²SCAN", "starting_structure": "a calculated one from the Alexandria database"}, "ground_state": {"method": "r²SCAN", "program": "our DFT code", "energy_above_hull_meV_per_atom": 80, "magnetic_order": "none"}, "run_times": {"this_property": ["Our DFT code, r²SCAN single point with density of states (16 atoms, 5×5×5 k-mesh, 11×11×11 k-mesh for the density of states): 84 s on 16 vCPUs (Intel Xeon)."]}}